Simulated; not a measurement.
{"formula": "K5CuAs2", "space_group": "P6_3/mmc", "property": "dielectric response", "method": {"name": "r²SCAN perturbation theory for the field, and r²SCAN+rVV10 finite displacements for the vibrations, at 0 K", "program": "dft", "known_error": "In our tests against measurements, in r²SCAN, electronic permittivities over 5, in transition metals' compounds, were typically 16% too high (12 crystals), and static ones under 20 in those compounds were 13% off (10, mostly measured at room temperature)."}, "notes": ["In our tests on crystals that have gaps under 1.5 eV and no Pb or Bi, the electronic permittivity was up to 40% off.", "Our six compounds of Cu had electronic permittivities 15 to 38% too high.", "The indices and the reflectance, at normal incidence, hold well below the gap and above the vibrations, and the polarisability is by Clausius and Mossotti's relation. A single permittivity is a mean over directions, and the single index and the reflectance follow from the mean electronic permittivity. The principal indices are listed lowest first, and the birefringence is their spread.", "Tensors have x along a and y in the plane of a and b, and a Born tensor is that of the atom at its site's listed position, with a row for each direction of the field. An element's sites are numbered in the structure's order.", "The listed frequencies are harmonic, at Γ and transverse, with each degenerate set given once, and a negative one is imaginary. Stability away from Γ wasn't calculated."], "caution": "Some of these results are doubtful; see the notes after them.", "values": {"static_permittivity": 11.7, "electronic_permittivity": 5.46, "ionic_permittivity": 6.24, "refractive_index": 2.34, "principal_refractive_indices": [2.18, 2.18, 2.623], "birefringence": 0.443, "reflectance_below_the_gap": 0.16, "electronic_polarisability_Å3_per_formula_unit": 37.2, "static_permittivity_tensor": [[7.96, 0, 0], [0, 7.96, 0], [0, 0, 19.2]], "electronic_permittivity_tensor": [[4.75, 0, 0], [0, 4.75, 0], [0, 0, 6.88]], "born_charges_e": [{"site": "K1", "mean": 0.97, "tensor": [[1.11, 0, 0], [0, 1.11, 0], [0, 0, 0.68]]}, {"site": "K2", "mean": 0.93, "tensor": [[0.95, 0, 0], [0, 0.95, 0], [0, 0, 0.88]]}, {"site": "K3", "mean": 0.98, "tensor": [[0.84, 0, 0], [0, 0.84, 0], [0, 0, 1.28]]}, {"site": "Cu", "mean": -0.32, "tensor": [[-1.2, 0, 0], [0, -1.2, 0], [0, 0, 1.43]]}, {"site": "As", "mean": -2.23, "tensor": [[-1.74, 0, 0], [0, -1.74, 0], [0, 0, -3.21]]}], "infrared_active_frequencies_cm-1": [50, 69, 72, 97, 116, 136, 153, 276], "permittivity_that_each_adds": [3.43, 0.08, 0.23, 0.8, 1.0, 0.27, 0.26, 0.17], "other_optical_frequencies_cm-1": [-7, 28, 36, 50, 70, 78, 82, 88, 90, 92, 106, 108, 116, 117, 122, 130, 145, 145, 153, 196, 204, 287], "highest_polar_longitudinal_frequency_cm-1": 287}, "structure": {"cell": {"a": 5.686, "c": 18.625}, "sites": [["K", "2c", "1/3", "2/3", 0.25], ["K", "4e", 0, 0, 0.1472], ["K", "4f", "1/3", "2/3", 0.05], ["Cu", "2d", "1/3", "2/3", 0.75], ["As", "4f", "1/3", "2/3", 0.6266]], "relaxed_in": "r²SCAN+rVV10", "starting_structure": "a calculated one from the Materials Project"}, "ground_state": {"method": "r²SCAN+rVV10", "program": "dft", "energy_above_hull_meV_per_atom": 0, "magnetic_order": "none"}, "notes_on_the_results": {"notes": ["The least direct gap is only 0.68 eV in r²SCAN+rVV10, whose gaps are usually too narrow, so the electronic permittivity and the figures that grow with it may be too large. In our tests r²SCAN's ε∞ was 7% above measurement in GaAs, but 29% in Cu₂O, whose band edge has d states.", "Of the 6.24 that the ions add to the mean permittivity, 3.43 comes from the vibration at 50 cm⁻¹ (kinetic energy 67% K, 22% As and 11% Cu), 1.00 from that at 116 cm⁻¹ (53% K and 45% Cu) and 0.80 from that at 97 cm⁻¹ (59% K and 35% As).", "The lowest optical vibration's kinetic energy is 51% As and 49% K, and the highest one's 63% Cu and 37% As.", "The lowest frequency is too near zero to tell whether the crystal would distort, since for such a vibration a real one under 20 cm⁻¹ can't be told from an imaginary one.", "By site, the lowest vibration's kinetic energy is 51% As, 27% K3 and 22% K2.", "The structure's symmetry forbids piezoelectricity.", "The remaining notes are on the crystal's structure and ground state.", "At its size, the gap in r²SCAN+rVV10 is typically 20 to 40% too narrow, by our tests, and can be under half the real one."]}, "run_times": {"this_property": ["r²SCAN+rVV10 finite-difference Γ-point phonons with their ground state, 2 runs (16 atoms): 91 s (98 k-points) and 6.4 min (484 k-points) on 16 vCPUs (AMD EPYC).", "r²SCAN DFPT permittivity and Born charges with their ground state (16 atoms, 98 k-points, further k-points of its own for the field's response): 96 s on 16 vCPUs (AMD EPYC).", "Together these used 2.5 vCPU-hours."]}}